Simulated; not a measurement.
{"title": "The residual resistivity of Zr3Al (L12) with Zr on sites of Al, 5.8 for each 100 of all its sites, which is 23% of its Al sites", "composition, at.%": {"Zr": 80.8, "Al": 19.2}, "the perfect crystal": "Zr3Al (L12), Pm-3m (221)", "series": ["The residual resistivity of Zr3Al (L12) with Zr on sites of Al", "The residual resistivity of Zr3Al (L12) with defects, about 6 for each 100 of all the crystal's sites", "The residual resistivity of aluminides with the other element on sites of Al, about 6 for each 100 of all the crystal's sites"], "method": "The Kubo–Greenwood formula, summed by our own script on the levels and velocities of plane-wave PAW DFT in VASP 6.6.1, in r²SCAN, PBEsol and LDA, all on structures that PBEsol relaxed at 400 eV on 2×2×2 k-points. Each method has one self-consistent run on each cell, on 8 other inequivalent k-points, at 400 eV, with a Gaussian smearing of 0.1 eV and the PBE PAW datasets Al and Zr_sv. The runs have no spin, and no moments were tried. A periodic cell conducts perfectly by itself, so each one's conductivity, as a mean over directions, was summed with an added scattering rate η of 0.1 to 0.5 eV (a Lorentzian's half width), and fitted to 1/(ρ + aη) + cη. The result is the cells' mean ρ, and the extrapolation is our own. The atoms are at rest, so it leaves out phonons, as well as grain boundaries, surfaces, spin–orbit coupling and localisation beyond the cell.", "structures found by": "Three supercells of different shapes each had 156 Zr and 52 Al sites. In each, 12 random Al atoms were replaced by Zr. Each cell was shaken and relaxed on the learned potential PET-MAD, and PBEsol then relaxed its atoms and its cell. The disorder is frozen in, and wasn't annealed. We didn't calculate whether the crystal would hold so much, or would hold it in this form, so a real film may instead have other defects, clusters or a second phase.", "our tests": "We compared about 680 of our results with about 3 defects for each 100 sites, in PBEsol, with the dilute limit by another method and program, which they needn't match exactly. In hosts with ample carriers, about 530 defects with no spin gave a median of 0.99 times that limit, with four fifths between 0.78 and 1.22 times, and all between 0.3 and 2.5. Another 70 weak scatterers, whose limit is under 5 µΩ·cm, gave 0.8 to 2.3 times, and 34 that were run with spin 0.2 to 1.9. In semimetals and other hosts with few carriers, 46 gave 0.1 to 3.3 times. That leaves out the cases that we call unresolved and ten whose guests lay in another place, and no larger amount was compared. The functionals share these errors, so their spread is no bound on them.", "lab check": "This method narrowly passed its lab check on crystals. r²SCAN (or PBEsol, for three with moments) was off by a factor of 1.32 on average, where our limit for passing is 1.35, against the measured residual resistivities of 21 crystals with 2 to 26% of vacancies or solutes. It gave 0.6 to 1.3 times the measured value, but 3.5 times for one nitride whose perfect crystal is unstable. It put in the right order all ten pairs that differ only in amount, and whose measured values differ by over 20%. None had interstitials or exchanged atoms, and none was of NiAl, TiN, Ru, Mo, Rh or Ir.", "doubts": ["The perfect crystal should give zero, but gives 9.3 µΩ·cm in r²SCAN, 11 µΩ·cm in PBEsol and 10 µΩ·cm in LDA, as the fit can take low transitions between a crystal's own bands for scattering. This value may be too high by about as much."], "results": {"r²SCAN": {"the same for the perfect crystal, which should give zero, µΩ·cm": 9.3, "states at the Fermi level, per eV and atom": 0.91, "the perfect crystal's states there": 0.66}}, "the methods' range, as % of their mean": 10, "the resistivity over the number of defects for each 100 of all the sites, µΩ·cm": {"r²SCAN": 14}, "the first cell": {"vectors, Å": [[-0.006, -13.087, -8.741], [-0.001, -8.725, 13.112], [-17.476, -0.007, -0.003]], "atoms, Å": [["Al", -13.11, -17.44, -0.01], ["Al", -13.15, -17.44, 4.37], ["Al", -13.12, -13.1, -4.39], ["Al", -13.13, -13.06, -0.02], ["Al", -13.15, -13.1, 4.36], ["Al", -13.12, -13.08, 8.74], ["Al", -13.13, -8.73, -4.35], ["Al", -13.1, -8.73, 4.35], ["Al", -13.14, -4.39, 0.02], ["Al", -13.11, -4.34, 4.37], ["Al", -13.11, -0.01, 0.0], ["Al", -8.73, -13.08, -4.38], ["Al", -8.76, -13.1, -0.02], ["Al", -8.76, -13.02, 4.36], ["Al", -8.76, -8.74, 0.01], ["Al", -8.76, -8.76, 8.73], ["Al", -8.73, -4.35, 0.0], ["Al", -8.75, -4.39, 4.39], ["Al", -8.74, -0.03, 0.01], ["Al", -4.36, -17.47, -0.03], ["Al", -4.36, -13.08, -0.05], ["Al", -4.35, -13.08, 8.76], ["Al", -4.34, -8.75, -4.34], ["Al", -4.36, -8.72, 0.0], ["Al", -4.38, -8.75, 4.36], ["Al", -4.31, -8.73, 8.76], ["Al", -4.33, -4.37, 0.01], ["Al", -4.37, -4.35, 4.38], ["Al", -4.36, -13.07, -8.71], ["Al", -17.48, -17.45, -0.04], ["Al", -17.48, -17.47, 4.37], ["Al", -0.02, -13.07, -4.37], ["Al", -17.47, -13.1, -0.02], ["Al", -0.02, -13.09, 4.36], ["Al", -0.01, -13.1, 8.78], ["Al", -17.47, -8.73, -4.37], ["Al", -17.46, -8.73, 0.01], ["Al", -0.02, -8.73, 4.38], ["Al", -17.47, -4.36, 4.33], ["Al", -0.01, -13.09, -8.73], ["Zr", -13.16, -15.25, 2.17], ["Zr", -10.99, -15.22, -0.01], ["Zr", -11.03, -17.44, 2.22], ["Zr", -13.17, -15.27, 6.55], ["Zr", -10.98, -15.24, 4.36], ["Zr", -11.03, -17.45, 6.51], ["Zr", -13.13, -10.95, -2.24], ["Zr", -10.97, -10.92, -4.39], ["Zr", -10.94, -13.09, -2.21], ["Zr", -13.14, -10.95, 2.21], ["Zr", -10.92, -10.94, -0.01], ["Zr", -10.97, -13.08, 2.16], ["Zr", -13.14, -10.94, 6.52], ["Zr", -10.97, -10.93, 4.36], ["Zr", -10.98, -13.08, 6.54], ["Zr", -13.12, -10.95, 10.97], ["Zr", -10.95, -10.93, 8.75], ["Zr", -10.96, -4.36, -2.14], ["Zr", -13.13, -6.54, -2.19], ["Zr", -11.04, -6.56, -4.37], ["Zr", -10.94, -8.74, -2.19], ["Zr", -13.11, -6.53, 2.23], ["Zr", -10.91, -6.53, 0.02], ["Zr", -10.93, -8.73, 2.18], ["Zr", -13.14, -8.77, 0.0], ["Zr", -13.11, -6.51, 6.52], ["Zr", -10.94, -6.53, 4.36], ["Zr", -10.95, -8.74, 6.56], ["Zr", -13.13, -19.61, 2.22], ["Zr", -10.95, -6.55, 8.74], ["Zr", -10.93, -8.76, 10.96], ["Zr", -13.31, -8.73, 8.74], ["Zr", -13.11, -2.19, 2.19], ["Zr", -10.93, -2.2, 0.03], ["Zr", -10.93, -4.35, 2.2], ["Zr", -13.13, -15.25, -2.2], ["Zr", -10.92, -15.27, -4.38], ["Zr", -10.97, -17.43, -2.21], ["Zr", -13.14, -10.91, -6.55], ["Zr", -10.97, -19.67, 4.38], ["Zr", -10.93, -13.11, -6.55], ["Zr", -8.77, -15.17, 2.2], ["Zr", -6.56, -15.25, -0.04], ["Zr", -6.5, -17.46, 2.1], ["Zr", -8.79, -17.45, 0.13], ["Zr", -8.75, -15.2, 6.44], ["Zr", -6.61, -15.16, 4.34], ["Zr", -6.5, -17.46, 6.61], ["Zr", -8.66, -17.47, 4.32], ["Zr", -8.76, -10.9, -2.18], ["Zr", -6.56, -10.88, -4.36], ["Zr", -6.59, -13.08, -2.18], ["Zr", -8.74, -10.94, 2.13], ["Zr", -6.55, -10.89, -0.02], ["Zr", -6.55, -13.05, 2.12], ["Zr", -8.74, -10.93, 6.58], ["Zr", -6.52, -10.93, 4.36], ["Zr", -6.53, -13.06, 6.57], ["Zr", -8.74, -10.89, 10.97], ["Zr", -6.51, -10.9, 8.77], ["Zr", -6.5, -4.35, -2.13], ["Zr", -8.74, -13.22, 8.78], ["Zr", -8.74, -6.56, -2.08], ["Zr", -6.46, -6.53, -4.35], ["Zr", -6.53, -8.73, -2.16], ["Zr", -8.77, -8.59, -4.49], ["Zr", -8.73, -6.51, 2.14], ["Zr", -6.54, -6.54, 0.02], ["Zr", -6.52, -8.73, 2.15], ["Zr", -8.75, -6.55, 6.59], ["Zr", -6.51, -6.52, 4.38], ["Zr", -6.51, -8.74, 6.59], ["Zr", -8.71, -8.73, 4.36], ["Zr", -8.76, -19.74, 2.2], ["Zr", -6.52, -6.59, 8.74], ["Zr", -6.53, -8.76, 10.94], ["Zr", -8.74, -2.19, 2.2], ["Zr", -6.53, -2.19, 0.01], ["Zr", -6.54, -4.37, 2.2], ["Zr", -8.77, -15.24, -2.22], ["Zr", -6.6, -15.32, -4.36], ["Zr", -6.54, -4.38, 6.54], ["Zr", -8.76, -10.98, -6.58], ["Zr", -6.55, -19.72, 4.36], ["Zr", -6.57, -13.11, -6.56], ["Zr", -4.34, -15.26, 2.05], ["Zr", -2.15, -15.27, -0.04], ["Zr", -2.14, -17.45, 2.14], ["Zr", -4.33, -15.27, 6.65], ["Zr", -2.07, -15.29, 4.36], ["Zr", -2.15, -17.46, 6.59], ["Zr", -4.44, -17.3, 4.35], ["Zr", -4.35, -10.87, -2.15], ["Zr", -2.14, -10.88, -4.35], ["Zr", -2.14, -13.09, -2.15], ["Zr", -4.36, -13.1, -4.34], ["Zr", -4.35, -10.89, 2.13], ["Zr", -2.16, -10.9, -0.01], ["Zr", -2.14, -13.09, 2.12], ["Zr", -4.33, -10.9, 6.58], ["Zr", -2.15, -10.89, 4.35], ["Zr", -2.13, -13.09, 6.6], ["Zr", -4.3, -13.23, 4.35], ["Zr", -4.34, -10.91, 10.95], ["Zr", -2.17, -10.93, 8.76], ["Zr", -2.2, -4.38, -2.19], ["Zr", -4.35, -6.55, -2.16], ["Zr", -2.16, -6.55, -4.34], ["Zr", -2.16, -8.73, -2.17], ["Zr", -4.37, -6.55, 2.19], ["Zr", -2.21, -6.6, 0.02], ["Zr", -2.18, -8.74, 2.19], ["Zr", -4.35, -6.55, 6.55], ["Zr", -2.19, -6.55, 4.36], ["Zr", -2.19, -8.73, 6.52], ["Zr", -4.34, -19.63, 2.16], ["Zr", -2.18, -6.52, 8.72], ["Zr", -2.17, -8.71, 10.96], ["Zr", -4.37, -2.22, 2.17], ["Zr", -2.2, -2.15, 0.02], ["Zr", -2.23, -4.37, 2.23], ["Zr", -4.37, -15.31, -2.16], ["Zr", -2.16, -15.29, -4.36], ["Zr", -2.17, -4.36, 6.53], ["Zr", -4.36, -10.89, -6.55], ["Zr", -2.16, -19.62, 4.38], ["Zr", -2.16, -13.07, -6.57], ["Zr", -17.46, -15.28, 2.16], ["Zr", -15.29, -15.27, -0.02], ["Zr", -15.3, -17.43, 2.18], ["Zr", -17.46, -15.28, 6.56], ["Zr", -15.34, -15.27, 4.36], ["Zr", -15.3, -17.45, 6.56], ["Zr", -17.47, -10.91, -2.19], ["Zr", -15.3, -10.91, -4.39], ["Zr", -15.31, -13.1, -2.2], ["Zr", 0.0, -10.91, 2.18], ["Zr", -15.35, -10.96, -0.01], ["Zr", -15.32, -13.11, 2.17], ["Zr", -0.01, -10.93, 6.53], ["Zr", -15.32, -10.94, 4.36], ["Zr", -15.32, -13.12, 6.55], ["Zr", -0.01, -10.9, 10.95], ["Zr", -15.32, -11.02, 8.75], ["Zr", -15.29, -4.39, -2.18], ["Zr", -17.47, -6.6, -2.19], ["Zr", -15.3, -15.28, 8.73], ["Zr", -15.34, -8.74, -2.22], ["Zr", -0.01, -6.58, 2.23], ["Zr", -15.31, -6.56, 0.03], ["Zr", -15.34, -8.75, 2.23], ["Zr", -0.01, -6.49, 6.5], ["Zr", -15.3, -6.54, 4.36], ["Zr", -15.31, -8.72, 6.44], ["Zr", -17.48, -19.6, 2.2], ["Zr", -15.3, -6.43, 8.71], ["Zr", -15.31, -8.72, 11.03], ["Zr", -17.31, -8.71, 8.72], ["Zr", -17.47, -2.14, 2.23], ["Zr", -15.27, -2.16, 0.03], ["Zr", -15.26, -4.36, 2.22], ["Zr", -0.03, -4.37, 0.04], ["Zr", -17.46, -15.27, -2.22], ["Zr", -15.3, -15.26, -4.38], ["Zr", -15.3, -17.42, -2.21], ["Zr", -17.46, -10.91, -6.54], ["Zr", -15.31, -19.62, 4.39], ["Zr", -15.31, -13.08, -6.56]]}, "run_times": ["relaxations with the learned potential PET-MAD, and not DFT, 4 runs (208 atoms): 18 to 25 s each on 4 vCPUs (Intel Xeon).", "PBEsol relaxation, in VASP, 8 runs (208 atoms): 1,060 to 12,077 s each on 32 vCPUs (AMD EPYC, Intel Xeon).", "r²SCAN single point with optical matrix elements, in VASP, 6 runs (208 atoms): 4,201 to 13,708 s each on 32 vCPUs (AMD EPYC, Intel Xeon).", "single point with optical matrix elements, in VASP, with no result as it ran out of memory, 3 runs: 4,786 to 15,123 s each on 32 vCPUs (Intel Xeon).", "PBEsol single point with optical matrix elements, in VASP, 6 runs (208 atoms): 3,017 to 8,789 s each on 32 vCPUs (AMD EPYC, Intel Xeon).", "LDA single point with optical matrix elements, in VASP, 6 runs (208 atoms): 4,291 to 7,563 s each on 32 vCPUs (AMD EPYC, Intel Xeon)."]}